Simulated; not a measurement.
{"step": "Al(CH3CH(CH2)CH3)3Cl* → Al(CH3CH(CH2)CH3)2Cl* + CH3CH(CH2)CH3*", "abbreviations": {"CH3CH(CH2)CH3": "isobutyl, C4H9"}, "face": "RuAl(110)", "about": "Part of a network of reactions for the thermal atomic layer deposition of RuAl on itself. The slab was cut from the crystal at rev-vdW-DF2's lattice (a = 2.993 Å), and is 6.3 Å thick, with its lowest 50% of atoms held and Al and Ru outermost. In rev-vdW-DF2 its surface energy is 42% above that of the lowest face that was tried, (100), at chemical potentials midway between those of the film's equilibria with its two neighbouring solids. In rev-vdW-DF2's tests of this slab with Cl, CO and an adatom, a finer k-mesh than the energies' moved an energy of adsorption by up to 0.007 eV (0.4%), a wider cell (where the site was the same) by 0.01 eV (0.6%), and more held layers by 0.05 eV (2.7%), where the percentages are of those energies' mean size. The clean slab has no moment in rev-vdW-DF2, but r²SCAN+rVV10 has a magnetic state that is 1 meV an atom lower, which isn't used.", "method": "Plane-wave PAW DFT in our DFT code. rev-vdW-DF2 made the structures and vibrations, from starts that learned potentials proposed, and r²SCAN+rVV10, optB88-vdW and RPBE are single points on those structures. optB88-vdW is close kin to rev-vdW-DF2, so their agreement shows little, and RPBE has no dispersion, so it binds large fragments too weakly. A star marks what is adsorbed. Each fragment is alone in its cell on a clean face, where a film that grows is crowded and rough. Energies are electronic, with no zero-point energy unless they say so. The slab is Al56Ru56, with its lowest 56 atoms held, in a cell of 1.77 nm² by 27.5 Å, with a dipole correction. Its k-mesh is 2×2 shifted for structures and 3×3 shifted for energies, which are extrapolated from a Gaussian smearing of 0.2 eV. Each energy had a search for lower electronic states. rev-vdW-DF2's also tested for a magnet, and the other methods have spin only where it found one. Wavenumbers are with the slab held still, so by the reduced mass the stretch of a bond to one of its atoms is too low, by up to about half where that atom is much the lighter. Reactants and products are each at their lowest found, and apart, from runs that aren't among those timed here. Atoms count as bonded within 1.22 times the sum of their covalent radii plus 0.1 Å, and hollows of different stacking aren't told apart.", "search": "The learned potential PET-MAD began 18 scans and 40 guesses with the bonds half made, and refined the lowest, which it also tried at 24 other places. Another learned potential climbed from 32 copies of the lowest tops. DFT tried 2 of the lowest paths, and a lower one may exist. Moves between sites and conformers are taken to be faster than the step. One calculator jumped between all these structures, which is the likely cause of any warning on its trajectory's energy.", "known_errors": ["Against 15 barriers of small molecules on Ru, Rh, Ir and NiAl, derived from measurements (three are those of functionals that match molecular beams, one of them RPBE), the mean absolute error was 0.41 eV (46% of the mean size) in rev-vdW-DF2, 0.50 (55%) in r²SCAN+rVV10, 0.35 (39%) in optB88-vdW and 0.16 (18%) in RPBE. On average rev-vdW-DF2 put the 7 from the gas 0.56 eV (77%) too low, the 5 splittings on the surface 0.29 eV (31%) too low and the 3 recombinations 0.28 eV (22%) too high. In rev-vdW-DF2, 29 differences between them of over 0.2 eV (0.87 on average) were 58% off, and 86% had the right sign. So rev-vdW-DF2 missed our pass mark (0.2 eV and 25%, with differences under 50% off and 85% right in sign). RPBE met it. Trends between faces are barely tested. No measured case had a halogen, a precursor or a large ligand, or was on Mo or a silicide.", "In all 26 whole reactions that were checked against tabulated enthalpies (of metal halides, carbonyls and RuO₄), all four methods put the way from the gaseous precursor to the film too far uphill, by a mean 1.6 to 1.9 eV a molecule (47% to 57% of the mean size). Their spread doesn't show this error, and how it's shared among the steps is unknown.", "A random 162 steps were searched again on PET-MAD alone, about three times as hard and from another seed. In rev-vdW-DF2 its top was over 0.1 eV lower (about 14% of a typical barrier) in 24, and that much higher in 11. Only 10 of the lower ones were converged saddles that lead to the products, and those were at most 0.5 eV lower.", "As a test of the program alone, VASP made r²SCAN+rVV10 single points on the same structures for 1099 steps of smaller fragments without spin. Its barriers differed from our DFT code's by a mean 0.004 eV (0.6% of their mean size), and by at most 0.03."], "outcome": "The top is a saddle that was converged on DFT's forces, with a negative curvature along its mode. DFT relaxations from its two sides gave the structures before and after it. Those could stop at 0.05 eV/Å, so either may be a shelf and no true minimum.", "top_above_the_reactants_eV": {"r²SCAN+rVV10": 0.72, "optB88-vdW": 0.71, "RPBE": 0.69}, "reaction_energy_eV": {"rev-vdW-DF2": -1.44, "r²SCAN+rVV10": -1.69, "optB88-vdW": -1.12, "RPBE": -1.07, "range": "0.62 eV, 47% of their mean size (0.57 eV without RPBE)", "signs": "agree"}, "rates": {"about": "By transition-state theory, at kT/h over the highest in free energy of the top and the two sides, with no tunnelling, diffusion or count of equivalent paths. Where two fragments meet, a constant is per site, and is to be multiplied by both coverages. The adsorbate's atoms vibrate harmonically on a rigid slab, with imaginary modes and those under 50 cm⁻¹ raised to that, which understates the entropy of what is loosely bound.", "°C": [200, 300, 400], "forward": {"rev-vdW-DF2_zero_point_change_to_the_top_eV": -0.06, "rev-vdW-DF2_prefactor_over_the_top_at_300_°C_per_s": "1.7e+13", "log10_rate_constant_per_s": {"rev-vdW-DF2": [6.6, 7.8, 8.7], "r²SCAN+rVV10": [6.2, 7.5, 8.4], "optB88-vdW": [6.3, 7.5, 8.4], "RPBE": [6.5, 7.7, 8.6], "range": [0.4, 0.3, 0.3], "range_without_RPBE": [0.4, 0.3, 0.3]}}, "backward": {"rev-vdW-DF2_zero_point_change_to_the_top_eV": -0.02, "rev-vdW-DF2_prefactor_over_the_top_at_300_°C_per_s": "7.9e+13", "log10_rate_constant_per_s": {"rev-vdW-DF2": [-8.5, -4.5, -1.7], "r²SCAN+rVV10": [-11.7, -7.1, -3.9], "optB88-vdW": [-5.5, -2.0, 0.4], "RPBE": [-4.7, -1.4, 1.0], "range": [7.0, 5.7, 4.9], "range_without_RPBE": [6.2, 5.1, 4.3]}}}, "in_rev-vdW-DF2": {"apart": {"Al(CH3CH(CH2)CH3)3Cl*": "Cl to 1 Ru", "Al(CH3CH(CH2)CH3)2Cl*": "Al to 1 Al and 2 Ru; C to 1 Ru; H to 1 Ru; Cl to 1 Ru", "CH3CH(CH2)CH3*": "C to 1 Al and 2 Ru; H to 1 Ru (×2); C to 1 Ru"}, "along_the_path": {"before": {"eV_against_the_top_on_the_structures_mesh": -0.11, "parting_Al1–C28_Å": 2.08, "bonded": "H to 1 Ru (×2)"}, "top": {"eV_against_the_top_on_the_structures_mesh": 0.0, "parting_Al1–C28_Å": 2.3, "bonded": "C to 1 Ru; H to 1 Ru"}, "after": {"eV_against_the_top_on_the_structures_mesh": -0.3, "parting_Al1–C28_Å": 3.66, "bonded": "C to 1 Ru; H to 1 Ru"}}, "at_the_top": {"bonds_to_the_slab_Å": {"C28–Ru(s)": [2.37], "H32–Ru(s)": [1.93]}, "own_bonds_Å": {"Al1–C2": 2.04, "C2–H3": 1.15, "C2–C5": 1.54, "C5–C7": 1.53, "C5–C11": 1.53, "Al1–C15": 1.99, "C15–C18": 1.53, "C18–C20": 1.52, "C18–C24": 1.53, "Al1–C28": 2.3, "C28–C31": 1.51, "C31–H32": 1.17, "C31–C33": 1.53, "C31–C37": 1.53, "Al1–Cl41": 2.16}, "bader_charge_e": -0.4, "bader_charges_e": {"Al1": 2.27, "C2": -0.64, "C5": 0.09, "C7": 0.02, "C11": 0.02, "C15": -0.66, "C18": 0.09, "C20": 0.02, "C24": 0.02, "C28": -0.52, "C31": 0.08, "C33": 0.02, "C37": 0.01, "Cl41": -0.82}, "work_function_eV": {"clean": 4.91, "with_it": 5.04}, "d_band_centre_of_the_bonded_atoms_when_clean_eV": -0.83, "largest_move_of_a_slab_atom_Å": 0.14, "wavenumbers_cm-1": "394i 30 34 44 51 58 70 76 77 91 96 104 111 126 138 153 164 169 177 207 231 241 249 255 272 280 291 319 351 364 377 383 385 403 424 445 474 547 570 600 623 723 766 781 801 808 862 874 878 900 902 913 939 941 942 944 947 993 994 1019 1049 1092 1112 1137 1153 1159 1160 1162 1173 1197 1209 1268 1273 1281 1287 1305 1313 1324 1337 1343 1348 1351 1365 1366 1370 1417 1424 1429 1429 1431 1438 1441 1445 1447 1449 1453 2162 2378 2584 2817 2851 2869 2879 2894 2900 2910 2921 2926 2930 2932 2964 2969 2972 2992 2993 2993 2994 3003 3006 3014 3017 3017 3073", "structure_Å": "Al1 0.00 0.00 3.70; C2 0.44 -1.81 2.87; H3 1.04 -1.43 1.96; H4 -0.50 -2.29 2.54; C5 1.31 -2.85 3.61; H6 1.56 -3.67 2.90; C7 0.51 -3.48 4.76; H8 1.11 -4.25 5.26; H9 0.23 -2.72 5.51; H10 -0.41 -3.95 4.39; C11 2.62 -2.25 4.09; H12 3.17 -1.76 3.27; H13 2.45 -1.50 4.88; H14 3.28 -3.03 4.51; C15 1.51 1.27 3.46; H16 1.85 1.27 2.40; H17 2.33 0.73 3.99; C18 1.48 2.72 3.95; H19 1.14 2.72 5.01; C20 0.49 3.56 3.16; H21 0.74 3.48 2.06; H22 -0.55 3.25 3.29; H23 0.57 4.64 3.39; C24 2.87 3.36 3.91; H25 2.86 4.38 4.34; H26 3.22 3.44 2.86; H27 3.61 2.76 4.46; C28 -1.77 0.64 2.37; H29 -1.50 1.68 2.57; H30 -1.04 -0.03 1.87; C31 -3.12 0.12 2.80; H32 -3.81 -0.01 1.86; C33 -3.85 1.15 3.65; H34 -3.89 2.13 3.15; H35 -3.33 1.27 4.61; H36 -4.89 0.84 3.85; C37 -3.14 -1.27 3.45; H38 -2.65 -2.02 2.81; H39 -4.18 -1.59 3.60; H40 -2.63 -1.25 4.42; Cl41 -0.72 0.07 5.74; Ru(s) -1.71 1.29 0.09; Ru(s) -4.14 -0.37 -0.01"}}, "notes": ["Whatever has over nine atoms other than H is in a wider cell than the rest. Each energy is taken against its own cell's clean slab."], "run_times": ["a search for a fragment's poses with the learned potential PET-MAD (153 atoms): 2,086 s on 16 vCPUs (AMD EPYC).", "a search for a step's saddles with the learned potential PET-MAD (153 atoms): 3,549 s on 16 vCPUs (AMD EPYC).", "rev-vdW-DF2 search for a saddle and its ends in our DFT code, with the learned potential PET-MAD choosing the steps (153 atoms): 13,150 s on 16 vCPUs (Intel Xeon).", "rev-vdW-DF2 relaxation of a slab in our DFT code (112 atoms): 59 s on 16 vCPUs (Intel Xeon).", "rev-vdW-DF2 single point on a slab in our DFT code, with a search for lower electronic states, 3 runs (112 to 153 atoms): 66 to 1,526 s each on 16 vCPUs (AMD EPYC, Intel Xeon).", "r²SCAN+rVV10 single point on a slab in our DFT code, with a search for lower electronic states, 2 runs (112 to 153 atoms): 235 to 265 s each on 16 vCPUs (AMD EPYC).", "optB88-vdW single point on a slab in our DFT code, with a search for lower electronic states, 2 runs (112 to 153 atoms): 99 to 145 s each on 16 vCPUs (AMD EPYC, Intel Xeon).", "RPBE single point on a slab in our DFT code, with a search for lower electronic states, 2 runs (112 to 153 atoms): 84 to 428 s each on 16 vCPUs (Intel Xeon).", "searches for saddles and their ends with a learned potential, and not DFT (153 atoms): 11 s on one shared H100.", "rev-vdW-DF2 force constants of an adsorbate by finite differences in our DFT code, 7 runs (153 atoms): 938 to 3,828 s each on 16 vCPUs (AMD EPYC, Intel Xeon)."]}